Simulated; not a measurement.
{"formula": "MnBr2", "space_group": "P-3m1", "property": "a calculation that gave no result", "of": "relaxed structure and ground state", "method": {"name": "AM05", "program": "VASP 6.6.1", "in_general": "The crystal is relaxed with density functional theory in VASP, a plane-wave PAW code, using AM05, a GGA functional, with spin. DFT starts from a learned potential's guess (PET-MAD or PET-OMat) where that lies near the starting structure, and from the starting structure too where the guess goes far. A few collinear magnetic orders are tried wherever a moment survives, and the relaxation keeps the starting symmetry unless such an order lowers it. All this is at 0 K, for perfectly ordered crystals, without zero-point energy, spin–orbit coupling, a Hubbard U or long-range dispersion forces. VASP gives the energies, forces and stresses, and our own optimiser moves the atoms and the cell, with the stress corrected for the finite cutoff."}, "notes": ["Its times may leave out other runs that it had begun."], "structure": {"relaxed_in": null, "starting_structure": "a calculated one from the Materials Project", "before_relaxation": {"space_group": "P-3m1", "cell": {"a": 3.871, "c": 6.483}, "sites": [["Mn", "1a", 0, 0, 0], ["Br", "2d", "1/3", "2/3", 0.2321]]}}, "notes_on_the_results": {"notes": ["The electrons did not reach self-consistency."]}, "run_times": {"this_calculation": ["VASP, AM05 single point, 3 runs (spin-polarised, light settings): from 3.4 min (3 atoms, 75 k-points) to 17 min (12 atoms, 24 k-points) on 16 vCPUs (AMD EPYC), summing to 24 min.", "The learned potential PET-OMat, finite-difference Hessian to precondition DFT's relaxation, 5 runs (3 atoms): 6 to 10 s each on 4 vCPUs, summing to 44 s.", "VASP, AM05 relaxation, 3 runs (3 atoms, spin-polarised): from 12 min (48 k-points, 10 steps) to 21 min (75 k-points, 10 steps) on 16 vCPUs, summing to 51 min.", "VASP, AM05 relaxation, with its SCF unconverged, 4 runs (3 atoms, spin-polarised): from 12 min (36 k-points) to 27 min (243 k-points) on 16 vCPUs (AMD EPYC), summing to 82 min.", "VASP, check of an input that wasn't run, unfinished, 6 runs: 1 to 2 s each on 16 vCPUs, summing to 10 s.", "VASP, AM05 single point, with its SCF unconverged, 8 runs (spin-polarised, light settings): from 7.6 min (6 atoms, 25 k-points) to 21 min (6 atoms, 36 k-points) on 16 vCPUs (AMD EPYC), summing to 1.7 h.", "Together these used 69 vCPU-hours."]}}